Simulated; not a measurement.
{"formula": "Ca2Ni7AlP3", "space_group": "I-4m2", "property": "Bader charges", "method": {"name": "r²SCAN, with Bader's analysis of the density", "program": "our DFT code", "known_error": "In our tests on over 100 crystals, our DFT code's and VASP's mean charges of an element differed by 0.01 e in the median, and by about 0.3 e at most, in perchlorates, where our DFT code's match a calculation with all the electrons."}, "notes": ["Sites are numbered by element in the order of the structure's list, and are given only where an element's atoms differ by 0.05 e or more.", "A Bader charge is not an oxidation state: in a salt it's usually smaller, and in an alloy it also counts how the atoms share the space.", "Our own script averages the atoms' charges, and gives any maximum of the density on a bond between two like atoms of a non-metal or metalloid to those atoms.", "Electrons between the atoms, as in an electride, count as an atom's unless the density has a maximum there."], "values": {"mean_charges_e": {"Ca": 1.38, "Ni": -0.31, "Al": 1.84, "P": -0.82}, "charges_of_unlike_sites_e": {"Ni1": -0.22, "Ni2": -0.15, "Ni3": -0.42, "Ni4": -0.4, "P1": -0.9, "P2": -0.78}, "mean_basin_volumes_Å3": {"Ca": 11.9, "Ni": 13.6, "Al": 6.0, "P": 17.6}}, "structure": {"cell": {"a": 3.869, "c": 23.784}, "sites": [["Ca", "4e", 0, 0, 0.3395], ["Ni", "2a", 0, 0, 0], ["Ni", "4e", 0, 0, 0.2082], ["Ni", "4f", 0, 0.5, 0.0639], ["Ni", "4f", 0, 0.5, 0.5645], ["Al", "2b", 0, 0, 0.5], ["P", "2c", 0, 0.5, 0.25], ["P", "4e", 0, 0, 0.1141]], "relaxed_in": "r²SCAN", "starting_structure": "a calculated one, made by putting other elements into a structure from the Materials Project or the Crystallography Open Database and relaxing it with the learned potential PET-OMat"}, "ground_state": {"method": "r²SCAN", "program": "our DFT code", "energy_above_hull_meV_per_atom": 12, "magnetic_order": "none"}, "run_times": {"this_property": ["Our DFT code, r²SCAN single point with Bader charges (13 atoms, 675 k-points): 91 s on 4 vCPUs (AMD EPYC)."]}}